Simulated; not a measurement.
{"formula": "BaMnCr2O8", "space_group": "P-3m1", "property": "band gap and magnetic moments under pressure", "method": {"name": "r²SCAN+U (U = 1.7 eV on Mn and 1 eV on Cr), from cells of slightly less and more volume with the shape and atoms relaxed, at 0 K", "program": "dft", "known_error": "In our tests of r²SCAN on nine mostly stiff crystals without moments, the gap's dE/d ln V was on average 1.0 eV from the measured one and its dE/dP 7 meV per GPa, though a soft crystal's error per GPa can be many times that, and those tests say nothing of a magnet's slopes."}, "notes": ["The remaining notes are on the crystal's structure and ground state.", "In our tests on oxides of divalent Mn or Ni, the gap in r²SCAN with a U was mostly too narrow, by up to 1.8 eV.", "r²SCAN+U can choose the wrong magnetic order, or give one to a crystal that really has none."], "caution": "The crystal's structure or ground state is in some doubt; see the notes after the results.", "values": {"gap_slope_with_pressure_meV_per_GPa": -65.8, "gap_slope_with_log_volume_eV": 4.01, "least_direct_gap_slope_with_log_volume_eV": 4.05, "log_moment_slope_with_log_volume": -0.1, "hydrostatic_bulk_modulus_GPa": 60.9}, "structure": {"cell": {"a": 5.486, "c": 7.303}, "sites": [["Ba", "1a", 0, 0, 0], ["Mn", "1b", 0, 0, 0.5], ["Cr", "2d", "1/3", "2/3", 0.2436], ["O", "2d", "1/3", "2/3", 0.0208], ["O", "6i", 0.1688, 0.8312, 0.3141]], "relaxed_in": "r²SCAN+U (U = 1.7 eV on Mn and 1 eV on Cr)", "starting_structure": "a calculated one from the Alexandria database"}, "ground_state": {"method": "r²SCAN+U", "program": "dft", "energy_above_hull_meV_per_atom": 48, "band_gap_eV": 1.8, "magnetic_order": "ferromagnetic", "kind_of_order_is_decided_in_this_method": false}, "notes_on_the_results": {"notes": ["With 2% less and more volume (steps of 0.02 in ln V), and the shape and atoms relaxed, in the same magnetic order, the pressure changes by +1.28 and −1.15 GPa, which is a bulk modulus of 60.9 GPa. Each 1% of volume changes a by 0.25% and c by 0.49%.", "The r²SCAN+U gap changes by −80 meV when squeezed and by +80 meV when stretched, so dE/d ln V is 4.01 eV and dE/dP is −65.8 meV per GPa.", "The least direct gap changes by −81 meV when squeezed and by +81 meV when stretched, so its dE/d ln V is 4.05 eV and its dE/dP is −66.5 meV per GPa.", "The integral of the spin density's size, which is 0.43 μB per atom, changes by +0.20% when squeezed and by −0.19% when stretched, so d ln m/d ln V is −0.10. The net moment doesn't change.", "The remaining notes are on the crystal's structure and ground state.", "The magnetic order is undecided, since the lowest states are too close to rank with confidence.", "The gap depends on the order: in r²SCAN+U and on the same k-points, another state, with opposed spins and no net moment, has a gap that is 0.07 eV wider."]}, "run_times": {"this_property": ["r²SCAN+U relaxation in a fixed cell, 5 runs (12 atoms, 240 k-points, spin-polarised): from 10 s (1 step) to 20 s (5 steps) on 16 vCPUs (AMD EPYC), summing to 81 s.", "r²SCAN+U single point with band energies, 3 runs (12 atoms, 240 k-points, bands at 30 k-points, spin-polarised): 10 to 12 s each on 16 vCPUs (AMD EPYC), summing to 32 s.", "Together these used 30 vCPU-minutes."]}}